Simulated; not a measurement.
{"formula": "Co3Sb4O6F6", "space_group": "R3", "property": "band gap and magnetic moments under pressure", "method": {"name": "r²SCAN+U (U = 2.3 eV on Co), from cells of slightly less and more volume with the shape and atoms relaxed, at 0 K", "program": "dft", "known_error": "In our tests of r²SCAN on nine mostly stiff crystals without moments, the gap's dE/d ln V was on average 1.0 eV from the measured one and its dE/dP 7 meV per GPa, though a soft crystal's error per GPa can be many times that, and those tests say nothing of a magnet's slopes."}, "notes": ["The slopes leave out spin–orbit coupling, which can change them.", "The remaining notes are on the crystal's structure and ground state.", "In our tests on oxides, the gap in r²SCAN with a U missed measured ones by 0.5 eV on average, and was about as often too wide as too narrow.", "r²SCAN+U can choose the wrong magnetic order, or give one to a crystal that really has none.", "With a U, an order of the d orbitals can distort a crystal far more than it really does."], "caution": "Some of these results are doubtful; see the notes after them.", "structure": {"cell": {"a": 11.527, "c": 7.123}, "sites": [["Co", "9b", 0.0004, 0.5031, 0], ["Sb", "3a", 0, 0, 0.3226], ["Sb", "9b", 0.0954, 0.2143, 0.8965], ["O", "9b", 0.0667, 0.1656, 0.1686], ["O", "9b", 0.1666, 0.0928, 0.8364], ["F", "9b", 0.0161, 0.2552, 0.533], ["F", "9b", 0.0934, 0.6853, 0.1306]], "relaxed_in": "r²SCAN+U (U = 2.3 eV on Co)", "starting_structure": "a measured one from the Crystallography Open Database"}, "values": {"gap_slope_with_pressure_meV_per_GPa": 0.1, "gap_slope_with_log_volume_eV": -0.01, "least_direct_gap_slope_with_log_volume_eV": -0.01, "log_moment_slope_with_log_volume": 0.02, "hydrostatic_bulk_modulus_GPa": 70.8}, "ground_state": {"method": "r²SCAN+U", "program": "dft", "energy_above_hull_meV_per_atom": 0, "band_gap_eV": 2.95, "band_gap_with_spin_orbit_eV": 2.91, "magnetic_order": "antiferromagnetic"}, "notes_on_the_results": {"notes": ["With 2% less and more volume (steps of 0.02 in ln V), and the shape and atoms relaxed, in the same magnetic order, the pressure changes by +1.48 and −1.35 GPa, which is a bulk modulus of 70.8 GPa. Each 1% of volume changes a by 0.37% and c by 0.26%.", "The r²SCAN+U gap changes by +3 meV when squeezed and by +3 meV when stretched, so dE/d ln V is −0.01 eV and dE/dP is 0.1 meV per GPa. The two sides differ, so that slope is rough.", "The gap stays direct, so the least direct gap has nearly the same slope.", "The integral of the spin density's size, which is 0.47 μB per atom, changes by −0.03% when squeezed and by +0.03% when stretched, so d ln m/d ln V is 0.02.", "Its elastic constants didn't settle whether the structure is mechanically stable, and these results are for it with its symmetry kept.", "A slope of under 1 eV in the volume is within the method's error, so even its sign is unsure.", "The remaining notes are on the crystal's structure and ground state.", "The crystal's relaxation began in space group I-43m with 19 atoms in the primitive cell, and didn't keep that symmetry."]}, "run_times": {"this_property": ["r²SCAN+U relaxation in a fixed cell, 5 runs (38 atoms, 81 k-points, spin-polarised): from 73 s (1 step) to 4.8 min (6 steps) on 16 vCPUs (AMD EPYC), summing to 16 min.", "r²SCAN+U single point with band energies, 3 runs (38 atoms, 81 k-points, bands at 8 k-points, spin-polarised): 29 to 48 s each on 16 vCPUs (AMD EPYC), summing to 1.9 min.", "Together these used 4.7 vCPU-hours."]}}